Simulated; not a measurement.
{"formula": "K3RhO4", "space_group": "P-1", "property": "electric field gradients and quadrupole couplings", "method": {"name": "r²SCAN", "program": "dft", "known_error": "In our tests on 74 crystals, 83 quadrupole couplings of various elements lay typically 10% from the measured ones, and within 25% four times in five, though small ones can be far off."}, "notes": ["The gradients are for atoms at rest. Vzz is the tensor's principal value of largest size. A coupling is the size of eQVzz/h, for the isotope's tabulated quadrupole moment Q (Stone, IAEA, INDC(NDS)-0833, 2021). A site's number counts its element's sites in the structure's order."], "caution": "Some of these results are doubtful; see the notes after them.", "values": {"sites": {"K1": {"Vzz_1e21_V_per_m2": 3.16, "asymmetry": 0.12, "Vzz_axis": "at 88° to its shortest bond (to O)", "isotope": "39K", "quadrupole_coupling_size_MHz": 4.61, "highest_NQR_line_MHz": 2.31}, "K2": {"Vzz_1e21_V_per_m2": -2.64, "asymmetry": 0.44, "Vzz_axis": "at 32° to its shortest bond (to O)", "isotope": "39K", "quadrupole_coupling_size_MHz": 3.85, "highest_NQR_line_MHz": 1.99}, "K3": {"Vzz_1e21_V_per_m2": -2.13, "asymmetry": 0.74, "Vzz_axis": "towards a neighbouring O", "isotope": "39K", "quadrupole_coupling_size_MHz": 3.1, "highest_NQR_line_MHz": 1.69}, "Rh": {"Vzz_1e21_V_per_m2": -31.4, "asymmetry": 0.15}, "O1": {"Vzz_1e21_V_per_m2": 14.3, "asymmetry": 0.05, "isotope": "17O", "quadrupole_coupling_size_MHz": 8.83, "highest_NQR_line_MHz": 2.65}, "O2": {"Vzz_1e21_V_per_m2": -14.5, "asymmetry": 0.89, "isotope": "17O", "quadrupole_coupling_size_MHz": 8.96, "highest_NQR_line_MHz": 2.41}, "O3": {"Vzz_1e21_V_per_m2": 10.3, "asymmetry": 0.44, "isotope": "17O", "quadrupole_coupling_size_MHz": 6.38, "highest_NQR_line_MHz": 1.85}, "O4": {"Vzz_1e21_V_per_m2": -15.1, "asymmetry": 0.73, "isotope": "17O", "quadrupole_coupling_size_MHz": 9.32, "highest_NQR_line_MHz": 2.58}}}, "structure": {"cell": {"a": 6.238, "b": 6.33, "c": 7.432, "alpha": 102.96, "beta": 94.83, "gamma": 105.77}, "sites": [["K", "2i", 0.1608, 0.2864, 0.4601], ["K", "2i", 0.1635, 0.2762, 0.9758], ["K", "2i", 0.3336, 0.7249, 0.8415], ["Rh", "2i", 0.3472, 0.8162, 0.3251], ["O", "2i", 0.0605, 0.5765, 0.263], ["O", "2i", 0.2678, 0.976, 0.1648], ["O", "2i", 0.3284, 0.9192, 0.5732], ["O", "2i", 0.4999, 0.385, 0.7603]], "relaxed_in": "r²SCAN", "starting_structure": "a guess, made by putting other elements into another crystal's structure, and relaxing or resizing it with learned potentials"}, "ground_state": {"method": "r²SCAN", "program": "dft", "energy_above_hull_meV_per_atom": 0, "magnetic_order": "none"}, "notes_on_the_results": {"notes": ["Where the asymmetry is near 1, Vzz's sign and axis say little.", "The remaining notes are on the crystal's structure and ground state.", "In our tests on compounds of Rh, Ir, Pd, Pt or Au with oxygen or a halogen, so narrow a gap in r²SCAN was typically 45 to 65% narrower than HSE06's, which may itself be too wide."]}, "run_times": {"this_property": ["r²SCAN single point with electric field gradients (16 atoms, 144 k-points): 10 s on 16 vCPUs (Intel Xeon)."]}}